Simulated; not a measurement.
{"formula": "Rb4SrU3S12", "space_group": "Im-3m", "property": "relaxed structure and formation energy", "method": {"name": "r²SCAN+rVV10", "program": "dft", "known_error": "On compounds of Pa to Cm in our tests, with or without rVV10, it missed over 50 measured formation enthalpies by 0.07 to 0.08 eV per atom and 147 volumes by 2.2% on average. Its competing phases and elements may have used any of our builds. Put on one zero, their energies agreed within 0.13 meV per atom in nine of ten, but about one magnetic run in fifty ended in another state."}, "notes": ["A learned potential took the relaxation's first steps, and DFT finished it. No distortion of lower symmetry was looked for, except any that an order of spins or orbitals brings, so the crystal may be unstable against one.", "The values with spin–orbit coupling rest on a further run, with no atom moved. All the others leave it out. With Pa to Cm we haven't tested the coupling's effect on the formation energy against measurement, and it can differ much between functionals and between programs.", "The hull is built from a list of measured and predicted phases of these elements, in the same method. Most of those were relaxed by a learned potential and then loosely by DFT, which in a few left the potential's cell as it was.", "In our tests the cohesive energies of Th to Cm missed by up to 1 eV per atom.", "A label such as S1 counts that element's sites, in the structure's order.", "The formation energy is relative to bcc Rb, fcc Sr (ferromagnetic in r²SCAN+rVV10, unlike the real metal; the moments lower that metal by about 8 meV per Sr atom), α-U and orthorhombic S₈.", "Our list of phases has no other structure of this formula, so none was compared.", "Uranium has no stable isotope, so this crystal is radioactive.", "Its two gaps alone don't show whether spin–orbit coupling has inverted the bands.", "With spin–orbit coupling a gap in r²SCAN+rVV10 is usually too narrow, unless the bands are inverted, so it needn't be nearer the real one than the gap without."], "caution": "Some of these results are doubtful; see the notes after them.", "structure": {"cell": {"a": 10.465}, "sites": [["Rb", "8c", 0.25, 0.25, 0.25], ["Sr", "2a", 0, 0, 0], ["U", "6b", 0, 0.5, 0.5], ["S", "12d", 0.25, 0, 0.5], ["S", "12e", 0.269, 0, 0]], "relaxed_in": "r²SCAN+rVV10", "before_relaxation": {"source": "a calculated one from the Alexandria database", "space_group": "Im-3m", "cell": {"a": 10.574}, "sites": [["Rb", "8c", 0.25, 0.25, 0.25], ["Sr", "2a", 0, 0, 0], ["U", "6b", 0, 0.5, 0.5], ["S", "12d", 0.25, 0, 0.5], ["S", "12e", 0.27, 0, 0]]}}, "values": {"formation_energy_eV_per_atom": -1.528, "energy_above_hull_meV_per_atom": 76, "cohesive_energy_eV_per_atom": 4.54, "band_gap_eV": 0.65, "density_g_per_cm3": 4.43, "volume_Å3_per_atom": 28.65, "magnetic_order": "none", "formation_energy_with_spin_orbit_eV_per_atom": -1.549, "band_gap_with_spin_orbit_eV": 0.33, "dimensions_of_bonding": 3, "is_polar": false, "nearest_neighbours_Å": {"U–S": 2.42, "Sr–S": 2.82, "Rb–S": 3.7}, "neighbours": {"Rb": "12 S (6 at 3.70 and 6 at 3.71 Å) [RbS₁₂ cuboctahedron]", "Sr": "6 S at 2.82 Å [SrS₆ octahedron]", "U": "6 S (2 at 2.42 and 4 at 2.62 Å) [US₆ octahedron]", "S1": "2 U at 2.62 Å (180° apart) and 4 Rb at 3.70 Å", "S2": "1 U at 2.42 Å, 1 Sr at 2.82 Å and 4 Rb at 3.71 Å"}, "lowest_mixture_of_other_formulas": [{"formula": "RbUS3", "space_group": "Pm-3m", "share_of_atoms": 0.719, "formation_energy_eV_per_atom": -1.635, "structure_is_from": "Alexandria"}, {"formula": "Rb2S5", "space_group": "P2_12_12_1", "share_of_atoms": 0.131, "formation_energy_eV_per_atom": -0.74, "structure_is_from": "the Materials Project"}, {"formula": "SrS", "space_group": "Fm-3m", "share_of_atoms": 0.075, "formation_energy_eV_per_atom": -2.489, "structure_is_from": "the Materials Project"}, {"formula": "Rb3Sr2US6", "space_group": "C2/m", "share_of_atoms": 0.075, "formation_energy_eV_per_atom": -1.933, "structure_is_from": "Alexandria"}], "energy_above_that_mixture_meV_per_atom": 76}, "notes_on_the_results": {"notes": ["Through its 6 S, Sr shares corners with 6 U. Through its 6 S, U shares corners with 2 Sr and 4 U (U–S–U 180°). That count leaves out Rb.", "No moments survive from a start with parallel spins.", "Whether the band gap is direct is left open, since the calculated cell is nearly 4 copies of a smaller one, whose bands it folds together.", "At its size, the gap in r²SCAN+rVV10 is typically 20 to 40% too narrow, by our tests, and can be under half the real one."]}, "run_times": {"relaxation_and_ground_state": ["The learned potential PET-OMat, first guess at the structure, which DFT may not use (20 atoms): 5 s on 4 vCPUs (AMD EPYC).", "r²SCAN+rVV10 single point, 3 runs (20 atoms): from 15 s (3×3×3 k-mesh) to 25 s (4×4×4 k-mesh) on 4 vCPUs (Intel Xeon), summing to 64 s.", "r²SCAN+rVV10 relaxation (20 atoms, 32 k-points, 4 steps): 48 s on 16 vCPUs (Intel Xeon).", "r²SCAN+rVV10 single point with band energies (20 atoms, 4×4×4 k-mesh, bands at 19 k-points): 13 s on 16 vCPUs (AMD EPYC).", "r²SCAN+rVV10 single point with band energies (20 atoms, 4×4×4 k-mesh, bands at 4 k-points): 34 s on 4 vCPUs (Intel Xeon).", "r²SCAN+rVV10+SOC single point with band energies, 2 runs (20 atoms, 3×3×3 k-mesh): 17 s (with a search for the band edges over many further k-points) and 24 s (bands at 6 k-points) on 16 vCPUs (Intel Xeon).", "Together these used 34 vCPU-minutes."]}}